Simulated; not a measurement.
{"material": "amorphous Ag₁₄Te₈₆", "family": "selector and phase-change alloys", "design": {"base": "Te", "second": "Ag", "second_percent": 14, "third": null, "third_percent": 0, "fourth": null, "fourth_percent": 0}, "nominal_atomic_percent": {"Ag": 14.0, "Te": 86.0}, "method": "One cell of this glass, which learned potentials quenched from the melt and DFT then relaxed. One cell's values scatter about the glass's. The melts were cooled under a load, which was chosen to bring six trial glasses near their measured densities. So fast a quench leaves more disorder than a real glass has, and the composition may really crystallise or unmix. VASP then calculated the cells in r²SCAN+rVV10 at one k-point, without spin. A cell counts as relaxed if no force is over 0.15 eV/Å. A learned potential proposes how the ions follow a strain or a field, and directions in which it slides are pinned. That can leave one cell's modulus a fifth too high. The moduli are Voigt's averages, an upper bound. Neighbours are counted within 0.4 Å of the sum of their covalent radii but not across four-membered rings, and their means are over the atoms. The mean bond length averages each kind of bond's median. The formation energy is from the elements' crystals and molecules, whose runs had their own cutoff and k-meshes, with no correction. The electrons' responses are plain r²SCAN's. The spectrum is of independent electrons on a finer mesh, with the empty bands raised by HSE06's shift. Tauc's line is fitted where α is 100,000 to 400,000 per cm. The index is at 1550 nm, from that spectrum alone. The index leaves out the defects' absorption, below the Tauc gap or under 0.25 eV in r²SCAN. A nearly gapless cell's index can be a fifth from the others'.", "check_against_measurements": {"summary": "Against measurements on chalcogenide films and glasses, this method's mean error, and its root-mean-square error in a change, were: density 3% low and 4% (32 cases, and 1 with no value); Young's modulus 14% low and 20% (32 cases); index 7% high and 11% (18 cases); dielectric constant κ 4% high and 24% (8 cases, and 2 with no value); Tauc gap 22% low and 29% (27 cases). Over amorphous materials of all sorts, they were 1% high and 2% for 50 bond lengths, and 1% high and 13% for 53 coordination numbers. Between like materials the Tauc gap did no better than predicting no change. There were too few cases to judge dielectric constant κ. No formation energy or thermal conductivity was compared.", "properties": {"density": {"bar": "met", "least_change_taken_as_resolved": "10%"}, "Young's modulus": {"bar": "missed, with an error in a change of 20%, against a bar of 13% and 44% for predicting no change", "least_change_taken_as_resolved": "22%"}, "refractive index": {"bar": "missed, with an error in a change of 11%, against a bar of 3.5% and 22% for predicting no change", "least_change_taken_as_resolved": "13%"}, "mean bond length": {"bar": "missed, with an error in a change of 2.7% among films, against a bar of 2% and 22% for predicting no change", "least_change_taken_as_resolved": "4%"}, "mean coordination number": {"bar": "missed, with an error in a change of 13% (15% among films), against a bar of 10% and 69% for predicting no change", "least_change_taken_as_resolved": "17%"}}, "failed": {"Tauc gap, between like materials": "an error in a change of 29%, against a bar of 9% and 24% for predicting no change"}}, "atoms_in_the_cell": {"Ag": 14, "Te": 86}, "density_g_per_cm3": 6.416, "mean_coordination": 3.2, "mean_bond_length_angstrom": 2.893, "formation_energy_ev_per_atom": 0.085, "refractive_index": 5.555, "hse06_gap_between_levels_at_gamma_ev": 0.406, "failures": ["It gave no response to a field. Its gap in r²SCAN is under 0.25 eV, which is too narrow for a finite field.", "It gave no elastic constants. The learned potential, which proposes the ions' moves, kept sliding into other minima."], "structure_from_the_learned_potential": {"cubic_cell_side_angstrom": 14.613, "positions_angstrom": {"Ag": [[9.189, 6.536, 11.626], [0.268, 14.556, 9.151], [3.014, 11.934, 11.15], [3.303, 6.672, 9.481], [2.022, 6.408, 12.09], [1.236, 12.743, 2.609], [11.828, 8.739, 4.791], [3.36, 2.177, 12.799], [0.087, 3.491, 4.779], [12.672, 13.491, 7.607], [10.578, 10.853, 1.272], [8.849, 3.569, 7.216], [4.557, 3.918, 3.197], [11.243, 13.251, 11.684]], "Te": [[13.851, 12.643, 0.399], [2.295, 13.137, 14.549], [13.812, 5.457, 8.993], [9.338, 2.81, 9.985], [13.398, 12.291, 10.033], [7.282, 3.381, 3.88], [8.416, 9.098, 2.65], [0.668, 10.662, 12.034], [12.462, 0.125, 1.733], [11.058, 12.644, 3.509], [2.402, 0.065, 10.944], [4.302, 1.06, 9.173], [11.099, 0.513, 9.575], [3.667, 5.917, 4.868], [1.019, 6.893, 0.021], [2.036, 1.611, 0.629], [7.862, 5.843, 5.248], [0.488, 8.213, 10.593], [3.453, 11.564, 3.852], [5.166, 13.336, 14.069], [11.252, 7.149, 8.454], [11.113, 8.671, 11.017], [6.086, 3.034, 7.149], [8.713, 11.845, 12.056], [14.47, 0.41, 3.816], [4.736, 5.922, 12.017], [7.875, 14.322, 8.566], [7.434, 2.006, 12.385], [11.209, 10.814, 13.162], [13.779, 0.043, 12.591], [10.72, 11.398, 7.653], [11.09, 4.579, 5.968], [4.478, 9.207, 9.348], [11.262, 6.72, 0.296], [8.249, 8.361, 7.155], [13.631, 11.181, 3.759], [5.438, 8.974, 6.639], [5.59, 1.647, 14.588], [3.902, 13.063, 7.042], [12.77, 9.326, 7.403], [6.827, 8.17, 10.9], [11.895, 0.514, 5.556], [13.045, 7.277, 12.593], [13.933, 2.279, 14.401], [10.979, 3.284, 14.235], [4.925, 9.985, 12.602], [1.194, 0.13, 6.549], [6.743, 10.885, 1.133], [5.186, 3.169, 10.835], [8.603, 10.17, 9.689], [1.326, 9.705, 0.037], [3.48, 1.424, 3.818], [6.491, 12.052, 7.754], [2.299, 11.065, 8.487], [9.042, 0.762, 6.224], [8.599, 7.307, 14.205], [9.953, 0.793, 13.561], [14.542, 11.75, 6.364], [1.866, 4.275, 9.183], [12.948, 2.804, 6.96], [5.705, 12.816, 11.346], [8.107, 4.628, 1.46], [13.404, 1.962, 10.453], [8.7, 12.904, 0.495], [7.815, 6.049, 9.168], [9.395, 10.527, 5.238], [5.201, 7.65, 14.236], [1.128, 3.669, 11.825], [11.056, 3.068, 2.592], [2.401, 2.699, 6.103], [5.589, 0.356, 5.285], [12.331, 8.798, 1.94], [5.451, 4.541, 0.642], [8.642, 14.43, 2.866], [10.047, 6.715, 3.743], [2.118, 4.383, 1.491], [5.143, 5.646, 7.273], [3.937, 9.392, 2.018], [6.035, 12.896, 3.304], [14.039, 6.386, 4.799], [0.65, 7.354, 7.223], [2.182, 9.29, 5.658], [13.634, 4.257, 2.318], [5.853, 7.636, 3.586], [1.409, 7.853, 3.269], [11.106, 4.52, 11.256]]}}, "structure_relaxed_by_dft": {"cubic_cell_side_angstrom": 14.784, "positions_angstrom": {"Ag": [[9.33, 6.476, 11.815], [0.345, 14.133, 8.897], [3.139, 11.936, 11.593], [3.219, 6.58, 9.553], [1.93, 6.279, 12.339], [1.461, 13.183, 3.01], [12.227, 8.799, 4.921], [3.366, 2.377, 13.128], [0.365, 3.598, 4.24], [12.642, 13.585, 7.581], [11.158, 11.528, 1.1], [9.013, 3.464, 7.055], [4.583, 4.049, 3.108], [11.009, 14.088, 12.25]], "Te": [[13.894, 12.878, 0.183], [1.975, 13.362, 0.232], [14.111, 5.524, 9.209], [9.371, 2.857, 9.961], [13.771, 12.217, 10.436], [7.271, 3.546, 3.821], [8.753, 9.022, 2.894], [0.755, 10.673, 12.147], [12.666, 0.388, 1.528], [11.384, 12.873, 3.618], [2.344, 14.534, 10.902], [4.161, 0.869, 9.09], [11.098, 0.434, 9.625], [3.791, 5.848, 5.132], [0.796, 6.854, 0.071], [1.835, 1.7, 0.594], [8.025, 5.754, 5.493], [0.406, 8.005, 10.692], [3.619, 11.733, 3.987], [5.203, 13.628, 14.591], [11.49, 7.276, 8.636], [11.129, 8.723, 11.074], [6.23, 2.964, 7.338], [8.299, 11.436, 12.46], [0.151, 0.672, 4.198], [4.713, 5.896, 12.077], [7.861, 14.429, 8.426], [7.309, 2.06, 12.484], [11.107, 11.34, 13.029], [13.84, 14.534, 12.392], [10.999, 11.423, 7.973], [11.38, 4.648, 6.293], [4.424, 9.078, 9.216], [11.376, 6.93, 0.467], [8.392, 8.557, 7.136], [14.004, 11.438, 3.819], [5.474, 8.958, 6.423], [5.612, 1.87, 0.005], [3.964, 13.275, 6.873], [13.156, 9.509, 7.547], [6.803, 7.94, 10.958], [12.25, 0.581, 5.5], [13.187, 7.461, 12.746], [13.825, 2.168, 14.338], [10.962, 3.517, 14.268], [5.15, 10.18, 12.657], [1.543, 0.613, 6.697], [7.105, 10.832, 1.219], [4.922, 3.046, 10.893], [8.428, 10.138, 9.88], [1.275, 9.664, 0.217], [3.798, 1.34, 3.132], [6.578, 12.161, 7.566], [2.503, 11.083, 8.513], [9.293, 0.726, 6.196], [8.783, 7.423, 14.344], [9.623, 1.022, 13.963], [14.733, 11.993, 6.508], [1.868, 4.121, 9.209], [13.292, 2.853, 7.033], [5.53, 13.356, 11.908], [8.099, 5.09, 1.506], [13.572, 1.606, 10.107], [8.848, 13.025, 0.671], [7.885, 5.796, 9.439], [9.714, 10.582, 5.527], [4.929, 7.839, 14.273], [1.183, 3.601, 11.986], [11.121, 2.937, 2.514], [2.424, 3.514, 6.079], [5.57, 0.403, 5.082], [12.287, 9.173, 2.103], [5.51, 4.858, 0.547], [8.846, 14.511, 3.111], [10.235, 6.596, 4.056], [2.019, 4.401, 1.885], [5.369, 5.577, 7.561], [3.707, 9.659, 1.801], [6.245, 12.916, 3.417], [14.313, 6.443, 4.92], [0.82, 7.471, 7.305], [2.304, 9.443, 5.776], [13.352, 4.571, 2.336], [6.216, 8.068, 3.605], [1.665, 7.781, 3.472], [11.194, 4.382, 11.404]]}}, "run_times": ["melt and quench on the learned potential PET-MAD-S 1.6 (with VASP's single points, to correct its pressure), 6 runs (100 atoms): 5,332 to 8,372 s each on 4 vCPUs (AMD EPYC).", "r²SCAN+rVV10 relaxation in VASP, 6 runs (100 atoms): 1,496 to 5,544 s each on 16 vCPUs (AMD EPYC, Intel Xeon).", "a step, with no result, 4 runs: 108 to 197 s each on 16 vCPUs (AMD EPYC).", "r²SCAN+rVV10 elastic constants in VASP, 5 runs (100 atoms): 1,435 to 2,480 s each on 16 vCPUs (AMD EPYC).", "HSE06 levels in VASP, 4 runs (100 atoms): 291 to 628 s each on 16 vCPUs (AMD EPYC, Intel Xeon).", "r²SCAN optical spectrum in VASP, 4 runs (100 atoms): 926 to 1,501 s each on 16 vCPUs (AMD EPYC).", "r²SCAN+rVV10 elastic constants in VASP, with no result: 270 s on 16 vCPUs (AMD EPYC)."]}